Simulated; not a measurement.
{"formula": "Ba3GeO5", "space_group": "P4/ncc", "property": "Bader charges", "method": {"name": "r²SCAN, with Bader's analysis of the density", "program": "our DFT code", "known_error": "In our tests on over 100 crystals, our DFT code's and VASP's mean charges of an element differed by 0.01 e in the median, and by about 0.3 e at most, in perchlorates, where our DFT code's match a calculation with all the electrons."}, "notes": ["Sites are numbered by element in the order of the structure's list, and are given only where an element's atoms differ by 0.05 e or more.", "A Bader charge is not an oxidation state: in a salt it's usually smaller, and in an alloy it also counts how the atoms share the space.", "Our own script averages the atoms' charges, and gives any maximum of the density on a bond between two like atoms of a non-metal or metalloid to those atoms.", "The remaining notes are on the crystal's structure and ground state.", "The gap in r²SCAN is typically 20 to 30% too narrow, by our tests."], "values": {"mean_charges_e": {"Ba": 1.56, "Ge": 2.34, "O": -1.41}, "charges_of_unlike_sites_e": {"O1": -1.47, "O2": -1.39}, "mean_basin_volumes_Å3": {"Ba": 23.5, "Ge": 8.0, "O": 15.7}}, "structure": {"origin_choice": 2, "cell": {"a": 7.339, "c": 11.675}, "sites": [["Ba", "4c", 0.25, 0.25, -0.0009], ["Ba", "8f", 0.066, 0.934, 0.25], ["Ge", "4b", 0.75, 0.25, 0], ["O", "4c", 0.25, 0.25, 0.2752], ["O", "16g", 0.0985, 0.6356, 0.4074]], "relaxed_in": "r²SCAN", "starting_structure": "a calculated one from the Materials Project"}, "ground_state": {"method": "r²SCAN", "program": "our DFT code", "energy_above_hull_meV_per_atom": 0, "magnetic_order": "none"}, "run_times": {"this_property": ["Our DFT code, r²SCAN single point with Bader charges (36 atoms, 64 k-points): 20 s on 16 vCPUs (AMD EPYC)."]}}